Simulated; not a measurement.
{"formula": "KHC4O4F2", "space_group": "Pbcm", "property": "relaxed structure and formation energy", "method": {"name": "r²SCAN+rVV10", "program": "dft", "known_error": "On molecular and organic crystals with hydrogen in our tests, none with a Hubbard U, it put 14 formation energies 0.1 eV per atom below their measured enthalpies, and made volumes 5% too small, on average. Its competing phases and elements may have used any of our builds. Put on one zero, their energies agreed within 0.13 meV per atom in nine of ten, but about one magnetic run in fifty ended in another state."}, "notes": ["A learned potential took the relaxation's first steps, and DFT finished it. No distortion of lower symmetry was looked for, except any that an order of spins or orbitals brings, so the crystal may be unstable against one.", "The hull is built from a list of measured and predicted phases of these elements, in the same method. Most of those were relaxed by a learned potential and then loosely by DFT, which in a few left the potential's cell as it was.", "A label such as C1 counts that element's sites, in the structure's order.", "The formation energy is relative to bcc K, H₂ molecules, graphite, O₂ molecules and F₂ molecules.", "Our list of phases has no other structure of this formula, so none was compared.", "The gap in r²SCAN+rVV10 is typically 20 to 30% too narrow, by our tests."], "values": {"formation_energy_eV_per_atom": -1.244, "energy_above_hull_meV_per_atom": 270, "cohesive_energy_eV_per_atom": 5.18, "band_gap_eV": 3.36, "gap_is_direct": false, "least_direct_gap_eV": 3.37, "density_g_per_cm3": 2.26, "volume_Å3_per_atom": 11.66, "magnetic_order": "none", "dimensions_of_bonding": 3, "is_polar": false, "nearest_neighbours_Å": {"H–O": 1.19, "C–O": 1.23, "C–F": 1.34, "K–O": 2.79}, "neighbours": {"K": "8 O at 2.79 to 2.91 Å and 2 F at 3.09 Å", "H": "2 O at 1.19 Å (177° apart)", "C1": "1 F at 1.34 Å and 2 C at 1.34 and 1.49 Å", "C2": "2 O at 1.23 and 1.28 Å (124° apart) and 1 C at 1.49 Å", "O1": "1 C at 1.23 Å and 3 K (1 at 2.79, 1 at 2.83 and 1 at 2.88 Å)", "O2": "1 H at 1.19 Å, 1 C at 1.28 Å and 1 K at 2.91 Å", "F": "1 C at 1.34 Å and 1 K at 3.09 Å"}, "shortest_distances_of_other_pairs_Å": {"K–C": 3.26}, "lowest_mixture_of_other_formulas": [{"formula": "CO2", "space_group": "Pa-3", "share_of_atoms": 0.5, "formation_energy_eV_per_atom": -1.384, "structure_is_from": "the Materials Project"}, {"formula": "KHF2", "space_group": "I4/mcm", "share_of_atoms": 0.333, "formation_energy_eV_per_atom": -2.464, "structure_is_from": "the Materials Project"}, {"formula": "C", "share_of_atoms": 0.167}], "energy_above_that_mixture_meV_per_atom": 270}, "measured": ["Measured at 120 K: a = 4.638 Å, b = 8.057 Å and c = 15.430 Å (Perrin et al., Journal of the American Chemical Society, 2012; COD 4117902). The relaxed volume is 2.9% smaller. In the measured cell, the relaxed fractional coordinates put every atom within 0.09 Å of its measured place.", "Measured: volume 12.01 Å³/atom (120 K, diffraction)."], "structure": {"cell": {"a": 4.547, "b": 8.014, "c": 15.363}, "sites": [["K", "4c", 0.21, 0.25, 0], ["H", "4d", 0.4446, 0.185, 0.25], ["C", "8e", 0.1492, 0.5023, 0.2063], ["C", "8e", 0.3375, 0.5943, 0.1428], ["O", "8e", 0.2785, 0.5788, 0.065], ["O", "8e", 0.4508, 0.1842, 0.1722], ["F", "8e", 0.0504, 0.5949, 0.6673]], "relaxed_in": "r²SCAN+rVV10", "before_relaxation": {"source": "a measured one from the Crystallography Open Database", "space_group": "Pbcm", "cell": {"a": 4.638, "b": 8.057, "c": 15.43}, "sites": [["K", "4c", 0.2136, 0.25, 0], ["H", "4d", 0.462, 0.185, 0.25], ["C", "8e", 0.1543, 0.5048, 0.2068], ["C", "8e", 0.3342, 0.5953, 0.1424], ["O", "8e", 0.277, 0.5802, 0.0657], ["O", "8e", 0.4556, 0.1848, 0.1718], ["F", "8e", 0.0431, 0.5932, 0.6676]]}}, "notes_on_the_results": {"notes": ["The relaxed crystal is itself among the listed phases, and the Materials Project or the COD lists a sample in its space group.", "No moments survive from a start with parallel spins.", "The band gap is indirect, from a point near k = (0.23, 0, 0) to Γ. The least direct gap lies at Γ. Here k is in the reciprocal axes of the conventional cell."]}, "run_times": {"relaxation_and_ground_state": ["The learned potential PET-MAD, first guess at the structure, which DFT may not use (48 atoms): 18 s on 4 vCPUs (AMD EPYC).", "r²SCAN+rVV10 single point, 2 runs (48 atoms): 14 s (16 k-points, spin-polarised) and 14 s (72 k-points) on 16 vCPUs (AMD EPYC).", "r²SCAN+rVV10 relaxation (48 atoms, 16 k-points, 8 steps): 17 s on 16 vCPUs (AMD EPYC).", "r²SCAN+rVV10 single point with band energies, 2 runs (48 atoms, 16 k-points): 11 s (bands at 19 k-points) and 24 s (bands at 87 k-points) on 16 vCPUs (AMD EPYC).", "Together these used 23 vCPU-minutes."]}}